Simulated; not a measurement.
{"formula": "CuRhF6", "space_group": "R-3", "property": "infrared spectrum", "method": {"name": "r²SCAN, from the harmonic vibrations at Γ and the Born charges, with those charges from Berry phases, and with the electronic permittivity in HSE06", "program": "dft", "known_error": "In our tests of r²SCAN on 200 measured infrared and Raman lines of 41 crystals, half of the frequencies were within 1.6% and nine in ten within 7%, soft ones worst, but no intensity was compared with a measurement; none of those tests was on a magnet."}, "notes": ["By symmetry, the optical modes are 3Ag + 3Eg, seen in Raman spectra alone; and 4Au + 4Eu, seen in infrared spectra alone.", "Only a few kinds of bond are examined in naming a mode's motion, so it may also stretch others.", "The lines are at their harmonic, transverse frequencies. Stability away from Γ wasn't calculated. Intensities are areas, averaged over directions and for a mole of the formula as it's written. A relative one has the largest as 100, and is null where symmetry forbids the line. Brackets give the direction of the field that is absorbed. Only the main shares of the kinetic energy are given.", "The remaining notes are on the crystal's structure and ground state.", "r²SCAN can choose the wrong magnetic order, or give one to a crystal that really has none."], "caution": "The crystal's structure or ground state is in some doubt; see the notes after the results.", "structure": {"cell": {"a": 4.855, "c": 13.453}, "sites": [["Cu", "3a", 0, 0, 0], ["Rh", "3b", 0, 0, 0.5], ["F", "18f", -0.001, 0.3478, 0.25]], "relaxed_in": "r²SCAN", "starting_structure": "a calculated one from the Open Quantum Materials Database"}, "values": {"infrared_active_lines": 8, "strongest_line_cm-1": null}, "ground_state": {"method": "r²SCAN", "program": "dft", "energy_above_hull_meV_per_atom": 0, "magnetic_order": "ferromagnetic"}, "notes_on_the_results": {"notes": ["In our tests HSE06's electronic permittivity was 5% below the measured one in MnO, and 7 to 25% below PBEsol+U's in four oxides. In r²SCAN the least direct gap is only 0.30 eV, just under our limit of 0.3 eV, below which the response to a field may not be converged. So the spectrum's numbers are only as calculated, and none but the number of lines counts as a value.", "The Born charges, as means over directions and each element's atoms, are 4.56 for Cu, −0.58 for Rh and −0.66 for F. A line's dipole needn't follow from the mean Born charges, since their principal values run from −1.42 to −0.16 for Rh and from −1.78 to 0.00 for F.", "The highest longitudinal wave lies at 574 cm⁻¹.", "The remaining notes are on the crystal's structure and ground state.", "Without a U, the gap in r²SCAN of a compound with moments on an open d shell can be several times too narrow.", "The ground state leaves out spin–orbit coupling, which is strong on Rh, and can change or remove the moments, and with them the order and any gap."]}, "run_times": {"this_property": ["r²SCAN finite-difference Γ-point phonons with their ground state (8 atoms, 432 k-points, spin-polarised): 1.8 min on 16 vCPUs (Intel Xeon).", "r²SCAN single point with Berry-phase polarisation (8 atoms, 8×8×8 k-mesh, spin-polarised): 24 s on 4 vCPUs (Intel Xeon).", "r²SCAN single point with Berry-phase polarisation, 8 runs (8 atoms, 8×8×8 k-mesh, spin-polarised): 17 to 62 s each on 16 vCPUs, summing to 5.5 min.", "HSE06 single point (8 atoms, 98 k-points, spin-polarised): 31 s on 16 vCPUs (Intel Xeon).", "HSE06 DFPT permittivity and Born charges with their ground state (8 atoms, 98 k-points, further k-points of its own for the field's response, spin-polarised): 10 min on 16 vCPUs (Intel Xeon).", "Together these used 4.8 vCPU-hours."]}}